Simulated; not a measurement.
{"formula": "Sc3Zn2Si3", "space_group": "Cmcm", "property": "Bader charges", "method": {"name": "r²SCAN, with Bader's analysis of the density", "program": "our DFT code", "known_error": "In our tests on over 100 crystals, our DFT code's and VASP's mean charges of an element differed by 0.01 e in the median, and by about 0.3 e at most, in perchlorates, where our DFT code's match a calculation with all the electrons."}, "notes": ["Sites are numbered by element in the order of the structure's list, and are given only where an element's atoms differ by 0.05 e or more.", "A Bader charge is not an oxidation state: in a salt it's usually smaller, and in an alloy it also counts how the atoms share the space.", "Our own script averages the atoms' charges, and gives any maximum of the density on a bond between two like atoms of a non-metal or metalloid to those atoms.", "Electrons between the atoms, as in an electride, count as an atom's unless the density has a maximum there."], "structure": {"cell": {"a": 3.994, "b": 10.151, "c": 13.366}, "sites": [["Sc", "4c", 0, 0.141, 0.25], ["Sc", "8f", 0, 0.429, 0.1162], ["Zn", "8f", 0, 0.2804, 0.5982], ["Si", "4c", 0, 0.859, 0.25], ["Si", "8f", 0, 0.1051, 0.042]], "relaxed_in": "r²SCAN", "starting_structure": "a calculated one from the Alexandria database"}, "values": {"mean_charges_e": {"Sc": 1.45, "Zn": -0.37, "Si": -1.21}, "charges_of_unlike_sites_e": {"Si1": -1.61, "Si2": -1.01}, "mean_basin_volumes_Å3": {"Sc": 12.0, "Zn": 16.4, "Si": 22.3}}, "ground_state": {"method": "r²SCAN", "program": "our DFT code", "energy_above_hull_meV_per_atom": 56, "magnetic_order": "none"}, "run_times": {"this_property": ["Our DFT code, r²SCAN single point with Bader charges (16 atoms, 320 k-points): 19 s on 16 vCPUs (AMD EPYC)."]}}